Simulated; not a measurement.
{"formula": "BaZrO3", "space_group": "Pm-3m", "property": "point defect", "of": {"defect": "Ba vacancy"}, "method": {"name": "HSE06 supercell at one k-point, with the atoms held where r²SCAN left them after a search in PBEsol, and corrected for its size", "program": "VASP 6.6.1, with our DFT code for the band gap and the permittivities, and pydefect 0.10.1 for the correction", "known_error": "This sort of defect wasn't checked systematically, but donors' levels deeper than 0.1 eV were 0.3 eV from measured ones on average, and anion vacancies' 0.5 eV; it binds localised holes less deeply than our study in r²SCAN, by up to 2 eV in the widest gaps."}, "notes": ["Only the nearest neighbours are listed, so longer bonds may be left out.", "The remaining notes are on the crystal's structure and ground state.", "The gap in r²SCAN is typically 20 to 30% too narrow, by our tests."], "caution": "Some of these results are doubtful; see the notes after them.", "structure": {"cell": {"a": 4.205}, "sites": [["Ba", "1a", 0, 0, 0], ["Zr", "1b", 0.5, 0.5, 0.5], ["O", "3c", 0, 0.5, 0.5]], "relaxed_in": "r²SCAN", "starting_structure": "a measured one from the Crystallography Open Database"}, "values": {"host_band_gap_eV": 4.69, "stable_charges": null, "transition_levels": [{"charges": "+2/+1", "above_valence_band_eV": null, "below_conduction_band_eV": null}, {"charges": "+1/-2", "above_valence_band_eV": null, "below_conduction_band_eV": null}]}, "ground_state": {"method": "r²SCAN", "program": "our DFT code", "energy_above_hull_meV_per_atom": 0, "magnetic_order": "none"}, "notes_on_the_results": {"notes": ["Charges from +2 to −2 were calculated, in a supercell of 60 atoms whose images lie 10.3 Å apart. There, at one mean-value k-point, away from Γ, VASP relaxed 23 defect structures with PBEsol, and then, with r²SCAN, the best at each charge that the defect held. A relaxation stops, often at its first step in the second functional, once it is predicted to gain under 4 meV more in the first or 8 meV in the second, and that gain is counted. One that runs out of steps may have up to 50 meV left. The size correction (after Kumagai and Oba) uses a static permittivity of 54.", "VASP then ran HSE06 on five of the defect's structures and on the perfect cell, with the atoms held. Those are the states that were stable in r²SCAN or might become so, and the hybrid hasn't tested any other charge. The valence-band top is the perfect cell's highest level, moved by r²SCAN's step from its k-point to the true top, and the gap of 4.7 eV is HSE06's by our DFT code.", "The study in r²SCAN has these doubts. The closed shell at a charge of 0 came out unstable beside a stable open one, from whose structure it wasn't started. So a lower form or spin of it may have been missed, and its energy and levels aren't settled. With the Fermi level at the valence-band top, Zr on Ba's site and a distant vacancy of Zr together cost 2.0 eV less, so there this vacancy may turn into such a pair. By this method a hole also traps itself in the perfect crystal, by 0.35 eV, so no more than the rest of its depth binds it to the defect. The hybrid ran only on its structures, so a level beside a charge of 0 isn't settled here either.", "As the Fermi level rises through the gap, the defect's charge seems to go from +2 to +1, then −2. (+2/+1) isn't settled, and came out 0.26 eV above the valence-band top and 4.43 eV below the conduction-band bottom. (+1/−2) isn't settled: at a charge of −1, the study in r²SCAN, with self-interaction taken out, traps its hole, and the hybrid binds it less than that study does, and by under 0.6 eV if at all, on a structure from that study. Whatever that state's energy, the charges 0 and −2 cross 0.38 eV above the valence-band top and 4.31 eV below the conduction-band bottom. The charge of +1 may not be stable at all, since the state at a charge of −1 may lie lower.", "Counting from the valence-band top, the study from r²SCAN's energies, in the same gap, has (+2/+1) at 0.13 eV; (+1/−1) at 0.41 eV; (−1/−2) at 0.51 eV. That study's energy at a charge of −1 isn't plain r²SCAN's, whose self-interaction tends to spread a carrier. The trapped hole's energy is taken from its orbital, as calculated in the same structure without that carrier. Not all of that study's levels are settled.", "At a charge of −2, its 12 nearest O (at first 2.97 Å away) move about 0.1 Å outwards. At a charge of +1, with one unpaired electron and 88% of the atoms' spin on two O, one O atom nearby moves 1.7 Å towards the site, and then has 1 O at 1.36 Å. At a charge of +2, one O atom nearby moves 2.0 Å towards the site, and then has 2 O at 1.50 Å.", "At a charge of +1, HSE06 leaves a force of 1.5 eV/Å, net of any in the perfect cell, on an atom, so that state might gain up to some tenths of an eV by relaxing. With self-interaction taken out, the study in r²SCAN traps a hole 0.51 eV from the valence-band top, at a charge of −1. Methods can differ by half an eV or more on such a carrier, even on one structure.", "At a charge of 0 or above, the vacancy's holes can bond the anions around it in many ways. So further starting structures brought those anions together, or moved one towards the empty site. The most promising new structures, if any, were also relaxed in r²SCAN, and count where it finds them clearly lower. A still lower one isn't ruled out. That near the valence-band top, and at so high a charge, (+2/+1) may not lie in the gap at all, given the error of the correction for the cell's size.", "These further numbers aren't settled. A state at a charge of −1 isn't counted, since a carrier is bound less than in r²SCAN with its self-interaction taken out. If it is counted, then by HSE06's own states, at +2, +1, 0, −1 and −2, the metastable (−1/−2) lies 0.29 eV above the valence-band top, and (+1/−2) lies 0.48 eV above the valence-band top.", "HSE06 often makes so wide a gap too narrow, by a few tenths of an eV or, in the widest, by over 2 eV, so levels may lie further from one edge or both than is given, and one just inside the true gap may be missed."]}, "run_times": {"this_property": ["Our DFT code, r²SCAN single point (5 atoms, 128 k-points): 2 s on 4 vCPUs (AMD EPYC).", "Our DFT code, HSE06 single point with band energies (5 atoms, 5×5×5 k-mesh, bands at 1 k-point): 8 s on 16 vCPUs (AMD EPYC).", "Our DFT code, r²SCAN single point with band energies (5 atoms, 256 k-points, bands at 4 k-points): 4 s on 4 vCPUs (AMD EPYC).", "Our DFT code, r²SCAN DFPT Γ-point phonons, permittivity and Born charges with their ground state (5 atoms, 128 k-points, further k-points of its own for the field's response): 17 s on 4 vCPUs (AMD EPYC).", "pydefect, finite-size charge corrections, 31 runs: 2 to 4 s each on 4 vCPUs, summing to 72 s.", "Its runs, timed or not, include those on the perfect crystal, and the semilocal search for the defect's structures."]}}